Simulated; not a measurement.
{"formula": "Ag2CdGeTe3Se", "space_group": "Cm", "property": "Pockels effect", "method": {"name": "r²SCAN perturbation theory for χ⁽²⁾, the Raman tensors and the Born charges, and r²SCAN+rVV10 finite displacements for the vibrations at Γ, in a clamped cell at 0 K and at low optical frequency", "program": "The DFT code, with our own scripts for combining those by Veithen, Gonze and Ghosez's formula", "known_error": "The error of these figures isn't known, since our tests against measurement counted no such run."}, "notes": ["Those differ slightly, which adds to the error of any difference between the runs, and can by itself fail a check.", "If spin–orbit coupling, which this response leaves out, makes the real gap narrower than r²SCAN's is without it, the electrons' response is probably larger, and if it closes or inverts the gap these values don't hold.", "The remaining notes are on the crystal's structure and ground state.", "The ground state's two gaps alone don't show whether spin–orbit coupling has inverted the bands.", "r²SCAN+rVV10 puts Cu's and Ag's filled d levels too high, so such a compound's gap is typically 0.6 to 1.1 eV too narrow, and can close.", "With spin–orbit coupling a gap in r²SCAN+rVV10 is usually too narrow, unless the bands are inverted, so it needn't be nearer the real one than the gap without."], "caution": "Some of these results are doubtful; see the notes after them.", "values": {"largest_r_pm_per_V": null, "largest_n3r_pm_per_V": null, "largest_n3r_over_the_permittivity_along_the_field_pm_per_V": null}, "structure": {"cell": {"a": 8.714, "b": 8.848, "c": 7.561, "beta": 124.39}, "sites": [["Ag", "4b", 0, 0.2339, 0], ["Cd", "2a", 0.5094, 0, 0.4776], ["Ge", "2a", 0.0196, 0, 0.4802], ["Te", "2a", 0.6554, 0, 0.2217], ["Te", "4b", 0.1229, 0.234, 0.7317], ["Se", "2a", 0.1312, 0, 0.2537]], "relaxed_in": "r²SCAN+rVV10", "starting_structure": "a calculated one from the Open Quantum Materials Database"}, "ground_state": {"method": "r²SCAN+rVV10", "program": "dft", "energy_above_hull_meV_per_atom": 27, "magnetic_order": "none"}, "notes_on_the_results": {"notes": ["This run failed a check, so its figures are only in these notes, as calculated, and aren't given as values. In r²SCAN+rVV10 the gap is only 0.24 eV, under our limit of 0.3 eV, below which a response of third order may be far off. In r²SCAN+rVV10 the least direct gap is only 0.29 eV, under our limit of 0.7 eV, below which a response of third order depends strongly on the gap, and may not be converged. In r²SCAN+rVV10 the least direct gap is only 0.29 eV, under our limit of 0.3 eV, below which the response to a field may not be converged.", "The electrons' response keeps r²SCAN's own gap, which is about 0.3 eV on its k-mesh, though a mesh can miss the band edges. The cell is clamped, as above its acoustic resonances, so the part that a piezoelectric strain adds is left out.", "r in pm/V, with its electrons' and its ions' parts in brackets, and x along a, y along b and z normal to both: r₁₁ = +26.1 (+29.6, −3.52), r₅₃ = +16.9 (+17.1, −0.16), r₁₃ = +15.9 (+10.7, +5.22), r₃₁ = +15.5 (+15.7, −0.21), r₃₃ = +10.5 (+9.97, +0.55), r₄₂ = −10.2 (−9.84, −0.38), and the other independent entries are smaller.", "The largest coefficient for any polarisation of the light and direction of the field is 42.9 pm/V, for light polarised at θ = 54° from z and φ = 0° from x, and a field at θ = 45° from z and φ = 0° from x. The clamped permittivity along that field is 14.5.", "Of that coefficient, taken as positive, the electrons give +42.7 pm/V and the ions +0.25. The ions' largest parts come from the vibrations at 26 cm⁻¹ (+1.51 pm/V, with its kinetic energy 30% on Te, 30% on Ag and 29% on Cd), 115 cm⁻¹ (−0.84 pm/V, with 36% on Cd, 33% on Ag and 22% on Te) and 214 cm⁻¹ (−0.76 pm/V, with 69% on Ge and 22% on Te).", "The electrons' refractive index n at low frequency is 3.296 for light polarised at θ = 67° from z and φ = 180° from x; 3.379 along b; 3.502 at θ = 23° from z and φ = 0° from x (x lies along a, and z is normal to a and b). A field E changes the refractive index n by −n³rE/2.", "The product n³r reaches 1768 pm/V, for about the same light and field as r.", "The ratio of n³r to the clamped permittivity along the field reaches 122 pm/V, for about the same light and field as r."]}, "run_times": {"this_property": ["r²SCAN DFPT Raman tensors and χ⁽²⁾ with their ground state (8 atoms, 48 k-points, 8×8×8 k-mesh for the density and further k-points of its own for the field's response): 62 min on 16 vCPUs (AMD EPYC).", "r²SCAN+rVV10 finite-difference Γ-point phonons with their ground state (8 atoms, 180 k-points): 4.8 min on 16 vCPUs (Intel Xeon).", "r²SCAN DFPT permittivity and Born charges with their ground state (8 atoms, 180 k-points, 10×10×10 k-mesh for the field's response in a reduced basis): 8.8 min on 16 vCPUs (AMD EPYC).", "r²SCAN DFPT permittivity and Born charges with their ground state (8 atoms, 720 k-points, further k-points of its own for the field's response): 4.4 min on 16 vCPUs (AMD EPYC).", "Together these used 21 vCPU-hours."]}}